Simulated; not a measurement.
{"material": "amorphous SiO₂/largely crystalline HfO₂ with an oxide layer of 75% Ho and 25% Nb", "family": "dipole layers between amorphous silica and largely crystalline hafnia", "design": {"dopant": "Nb", "codopant": "Ho", "share": 75}, "added_cations_1e14_per_cm2": {"Ho": 5.44, "Nb": 1.81}, "method": "Learned potentials made this structure. NEP89 quenched the two films, and PET-MAD relaxed them, and then, with every mass set to 25 u, melted the middle of the stack at 5000 K, held it at 3200 K for 4.5 ps, cooled it to 1400 K in 9 ps and then to 100 K, and relaxed it. r²SCAN in our DFT code at 500 eV (PAW, Γ point, dipole correction) then relaxed it for up to 12 steps, towards 0.12 eV/Å. Atoms tagged 0 stayed where the potentials put them, and those tagged 2 moved as one body. The undoped stacks' and crystalline oxides' values were calculated beforehand in our DFT code, with the same PAW files. A threshold shift is the vacuum step of a blank, which is the same stack with a layer of HfO₂, less this stack's. The learned potential is poor for open 4f shells, so it melted Y in place of Ho, and only the DFT relaxation tells the two apart. There Ho is trivalent, with its 4f electrons held in the core, so their levels are left out of the gap.", "check_against_measurements": "This method missed its check: for six elements, differences between mean shifts were 0.32 V off, where 0.25 was allowed and predicting no change gives 0.44. That supports a large change's direction, and not its size. The other quantities are unchecked. No measured shift was compared for Ho. No measured shift was compared for Nb.", "limits": "There is no silicon channel, gate metal or fixed charge, and the layer was put at the interface by hand. The potentials have no explicit long-range electrostatics. PET-MAD's energies favour large dipoles more than r²SCAN's do, so it probably exaggerates differences between layers. The slab's free faces can set its gap. The melt's height is fixed by an assumed volume for each oxide, which the added thickness mostly repeats.", "note": "This is one small glass. Its step scatters from glass to glass by 0.6 to 1.2 V, depending on the layer, so only the mean of many is a prediction. A state's shares are as our DFT code divides it among the atoms, and another division would give other shares.", "caution": "Some of these results are doubtful; see the notes after them.", "zero_of_the_shifts": "The blank only adds HfO₂ to HfO₂, which should shift nothing, yet its vacuum step lies 0.26 ± 0.05 V from that of the stack with no layer, for an unknown cause. So the zero of these shifts is unsure by about that much, and those from the blank were mostly more negative than the measured ones.", "threshold_shift_of_all_cells_V": {"mean": -0.393, "standard_error": 0.077, "cells": 127, "mean_from_the_stack_with_no_layer": -0.137}, "r2SCAN": {"vacuum_step_hafnia_less_silica_eV": -2.515, "slab_gap_eV": 3.277, "highest_filled_state_shares": {"O": 0.95, "Si": 0.03, "Hf": 0.0, "Nb": 0.0, "Ho": 0.01}, "lowest_empty_state_shares": {"O": 0.33, "Si": 0.0, "Hf": 0.11, "Nb": 0.53, "Ho": 0.02}, "threshold_shift_V": 0.69, "largest_force_left_eV_per_angstrom": 0.249, "dopants": {"Ho": {"effective_coordination_number": 5.09, "oxygen_bond_angstrom": 2.243, "share_of_its_oxygens_on_Si": 0.46, "share_of_its_oxygens_on_Hf": 0.46}, "Nb": {"effective_coordination_number": 4.35, "oxygen_bond_angstrom": 1.919, "share_of_its_oxygens_on_Si": 0.22, "share_of_its_oxygens_on_Hf": 0.56}}, "Si_O_Si_bridges": 42, "oxygens_on_one_Si": 13, "O_O_bonds": 0}, "structure_from_the_learned_potentials": {"cell_angstrom": [10.5, 10.5, 29.0], "elements": "O Si O O O O O O Si Si O O O Si O O O Si O O Si O O O Si Si O Si Si Si Si O O O O O O Si Si O Si O Si O O O O O Si Si O O O Si O O O Si O O Si O Si O O Si Si O O O O O Hf O O O Hf O O O O O O O O O Hf O Hf O O O O O O O Hf O O O O O Hf O Hf O O O Hf O Hf Hf Hf O O O Hf O Hf Hf O O O Hf Hf O Hf O Hf O O Hf O O O Hf O Hf Hf Hf O Hf O O O O Nb O Ho Ho O O Nb O O O O O Ho O O Ho Ho O Ho O", "tags": "1100001100011111010100011011000110001000100101011100010010010101011010002121112222112222121221221112211112122222121211112112212221221111121221111111111111111111111111", "positions_angstrom": [[1.594, 3.866, 12.09], [0.8, 1.102, 9.152], [7.84, 9.416, 5.54], [8.157, 5.403, 7.329], [1.144, 0.239, 5.786], [3.814, 4.537, 5.527], [7.329, 8.948, 10.26], [6.837, 0.889, 9.552], [5.002, 1.686, 6.062], [2.759, 5.348, 6.489], [5.724, 2.92, 5.316], [2.667, 9.041, 16.564], [7.203, 1.938, 13.909], [2.185, 7.505, 13.233], [8.294, 6.798, 11.474], [4.839, 9.719, 10.07], [7.448, 3.324, 8.837], [8.329, 5.188, 11.302], [1.737, 1.59, 7.908], [4.878, 10.149, 15.248], [8.158, 5.497, 5.701], [0.932, 2.723, 5.588], [3.029, 6.828, 5.908], [9.068, 4.904, 9.854], [1.146, 10.028, 16.124], [9.995, 9.21, 8.592], [9.836, 8.56, 10.077], [0.916, 2.393, 11.826], [6.322, 9.556, 6.106], [4.019, 7.942, 6.524], [8.679, 4.283, 8.379], [5.132, 5.62, 9.911], [10.13, 1.959, 12.727], [1.177, 5.092, 6.388], [6.14, 9.698, 7.723], [0.122, 8.522, 5.543], [2.16, 10.373, 14.765], [4.744, 5.787, 8.386], [5.435, 4.437, 5.77], [9.903, 0.354, 8.641], [5.362, 4.3, 10.843], [5.652, 0.36, 5.445], [0.051, 3.935, 6.166], [2.788, 6.29, 12.318], [9.838, 3.474, 7.561], [5.199, 2.938, 9.991], [8.956, 8.503, 7.579], [1.63, 10.464, 9.887], [3.473, 9.407, 15.15], [6.249, 2.25, 8.945], [4.578, 7.365, 7.96], [5.369, 8.294, 5.692], [9.338, 4.465, 5.212], [8.596, 8.382, 11.139], [8.583, 6.984, 5.301], [2.973, 9.179, 6.433], [0.546, 2.313, 10.219], [1.333, 9.26, 6.39], [5.412, 1.902, 7.607], [2.969, 4.479, 14.266], [9.041, 8.372, 5.957], [4.293, 4.205, 12.033], [1.845, 1.586, 6.289], [1.149, 10.495, 17.726], [5.596, 4.886, 7.333], [2.876, 4.688, 12.663], [6.268, 9.86, 9.387], [3.397, 1.702, 5.879], [0.043, 8.955, 15.618], [3.217, 5.222, 8.072], [0.969, 8.95, 7.947], [6.674, 5.241, 5.072], [6.471, 7.801, 23.502], [7.747, 9.934, 15.744], [10.427, 6.062, 23.875], [9.365, 1.083, 18.064], [6.387, 1.029, 15.632], [9.235, 2.515, 20.244], [2.369, 9.558, 23.922], [5.174, 9.55, 23.872], [2.688, 4.303, 22.098], [10.468, 4.314, 21.912], [4.072, 9.593, 20.294], [6.518, 2.569, 19.918], [2.37, 6.053, 23.916], [7.944, 0.804, 22.111], [6.47, 0.802, 23.498], [7.616, 9.555, 23.928], [0.083, 4.115, 19.81], [10.474, 0.805, 21.915], [6.925, 4.599, 14.762], [10.42, 2.566, 23.866], [2.694, 0.803, 22.107], [1.328, 9.637, 20.085], [5.224, 7.795, 21.914], [7.946, 7.808, 22.118], [2.77, 9.424, 18.65], [6.723, 6.295, 19.652], [5.051, 2.473, 15.935], [5.217, 4.3, 21.906], [2.364, 2.558, 23.917], [1.514, 2.954, 16.919], [5.332, 0.829, 19.685], [6.503, 9.552, 19.54], [2.88, 2.765, 18.547], [10.476, 7.819, 21.922], [2.958, 5.784, 16.518], [7.94, 4.309, 22.105], [3.808, 6.052, 22.389], [7.611, 2.555, 23.917], [9.058, 6.058, 22.402], [1.22, 4.307, 23.495], [3.08, 6.145, 18.416], [5.223, 0.797, 21.911], [9.271, 9.621, 20.24], [5.173, 6.046, 23.867], [5.516, 7.852, 19.881], [10.087, 3.592, 15.058], [0.01, 7.938, 19.841], [8.317, 6.126, 17.741], [5.169, 2.553, 23.864], [9.642, 3.839, 18.03], [1.653, 7.522, 18.755], [1.226, 7.808, 23.505], [1.22, 0.807, 23.5], [7.042, 4.401, 18.102], [3.809, 9.554, 22.394], [7.616, 6.051, 23.926], [9.054, 2.558, 22.392], [4.175, 6.02, 20.248], [10.426, 9.566, 23.886], [3.804, 2.554, 22.388], [4.036, 2.617, 20.242], [1.848, 4.668, 19.081], [7.28, 7.433, 16.784], [7.885, 2.581, 18.403], [9.714, 5.972, 20.121], [6.466, 4.302, 23.494], [0.051, 0.695, 19.744], [9.062, 9.558, 22.406], [2.694, 7.806, 22.11], [5.65, 4.472, 19.738], [6.565, 1.012, 17.85], [9.261, 7.856, 18.341], [0.972, 6.888, 14.087], [4.328, 4.298, 18.171], [10.252, 2.387, 16.498], [6.846, 4.516, 11.398], [3.097, 10.109, 11.192], [0.292, 10.431, 13.259], [8.988, 9.01, 12.618], [1.975, 1.207, 12.25], [8.205, 3.463, 14.177], [1.743, 8.803, 12.374], [8.926, 4.514, 12.674], [3.457, 8.108, 14.162], [9.531, 6.112, 16.172], [8.16, 2.46, 16.226], [4.736, 4.466, 15.683], [1.29, 2.296, 19.698], [3.714, 0.839, 18.395], [7.969, 9.592, 17.864], [8.767, 7.986, 15.02], [0.154, 0.868, 15.518], [1.081, 5.318, 15.477], [4.249, 7.882, 18.342]]}, "structure_after_r2SCAN": {"cell_angstrom": [10.5, 10.5, 29.0], "elements": "O Si O O O O O O Si Si O O O Si O O O Si O O Si O O O Si Si O Si Si Si Si O O O O O O Si Si O Si O Si O O O O O Si Si O O O Si O O O Si O O Si O Si O O Si Si O O O O O Hf O O O Hf O O O O O O O O O Hf O Hf O O O O O O O Hf O O O O O Hf O Hf O O O Hf O Hf Hf Hf O O O Hf O Hf Hf O O O Hf Hf O Hf O Hf O O Hf O O O Hf O Hf Hf Hf O Hf O O O O Nb O Ho Ho O O Nb O O O O O Ho O O Ho Ho O Ho O", "tags": "1100001100011111010100011011000110001000100101011100010010010101011010002121112222112222121221221112211112122222121211112112212221221111121221111111111111111111111111", "positions_angstrom": [[1.6, 4.046, 11.722], [0.766, 1.136, 9.122], [7.84, 9.416, 5.54], [8.157, 5.403, 7.329], [1.144, 0.239, 5.786], [3.814, 4.537, 5.527], [7.348, 8.977, 10.24], [6.896, 0.894, 9.525], [5.002, 1.686, 6.062], [2.759, 5.348, 6.489], [5.724, 2.92, 5.316], [3.052, 9.074, 16.059], [7.262, 2.111, 13.705], [2.423, 7.638, 12.853], [8.281, 6.862, 11.463], [4.862, 9.789, 10.04], [7.448, 3.324, 8.837], [8.397, 5.266, 11.247], [1.737, 1.59, 7.908], [5.224, 10.234, 14.81], [8.158, 5.497, 5.701], [0.932, 2.723, 5.588], [3.029, 6.828, 5.908], [9.086, 4.976, 9.799], [1.578, 10.193, 15.647], [9.995, 9.21, 8.592], [9.865, 8.546, 10.06], [0.879, 2.575, 11.648], [6.322, 9.556, 6.106], [4.019, 7.942, 6.524], [8.679, 4.283, 8.379], [5.198, 5.604, 9.891], [10.126, 2.083, 12.582], [1.177, 5.092, 6.388], [6.14, 9.698, 7.723], [0.122, 8.522, 5.543], [2.574, 10.451, 14.271], [4.744, 5.787, 8.386], [5.435, 4.437, 5.77], [9.903, 0.354, 8.641], [5.464, 4.304, 10.824], [5.652, 0.36, 5.445], [0.051, 3.935, 6.166], [2.889, 6.37, 11.938], [9.838, 3.474, 7.561], [5.258, 2.915, 10.027], [8.956, 8.503, 7.579], [1.578, 10.545, 9.941], [3.842, 9.454, 14.656], [6.27, 2.238, 8.93], [4.578, 7.365, 7.96], [5.369, 8.294, 5.692], [9.338, 4.465, 5.212], [8.617, 8.418, 11.093], [8.583, 6.984, 5.301], [2.973, 9.179, 6.433], [0.435, 2.407, 10.081], [1.333, 9.26, 6.39], [5.412, 1.902, 7.607], [2.887, 4.568, 13.96], [9.041, 8.372, 5.957], [4.391, 4.248, 12.031], [1.845, 1.586, 6.289], [1.736, 10.684, 17.227], [5.596, 4.886, 7.333], [2.872, 4.795, 12.369], [6.293, 9.883, 9.361], [3.397, 1.702, 5.879], [0.337, 9.236, 15.175], [3.217, 5.222, 8.072], [0.969, 8.95, 7.947], [6.674, 5.241, 5.072], [7.175, 8.028, 22.938], [8.044, 10.164, 15.385], [11.131, 6.289, 23.312], [9.992, 1.316, 17.548], [6.606, 1.12, 15.347], [9.968, 2.74, 19.706], [3.073, 9.785, 23.359], [5.878, 9.777, 23.308], [3.392, 4.53, 21.535], [11.172, 4.541, 21.348], [4.757, 9.753, 19.75], [7.219, 2.766, 19.478], [3.074, 6.28, 23.353], [8.647, 1.031, 21.547], [7.173, 1.028, 22.935], [8.319, 9.782, 23.365], [0.858, 4.304, 19.239], [11.178, 1.032, 21.351], [7.104, 4.711, 14.479], [11.123, 2.793, 23.302], [3.397, 1.03, 21.544], [2.029, 9.856, 19.561], [5.928, 8.022, 21.35], [8.65, 8.035, 21.554], [3.417, 9.602, 18.106], [7.409, 6.498, 19.26], [5.093, 2.552, 15.854], [5.921, 4.527, 21.342], [3.067, 2.784, 23.354], [2.156, 3.182, 16.342], [5.983, 1.038, 19.187], [7.208, 9.804, 19.112], [3.691, 2.935, 17.778], [11.18, 8.046, 21.359], [3.543, 5.999, 15.944], [8.644, 4.536, 21.542], [4.512, 6.279, 21.825], [8.314, 2.782, 23.353], [9.762, 6.285, 21.838], [1.924, 4.534, 22.932], [3.806, 6.35, 17.836], [5.927, 1.024, 21.347], [9.966, 9.866, 19.691], [5.876, 6.273, 23.304], [6.207, 8.087, 19.281], [10.548, 3.867, 14.653], [0.717, 8.178, 19.293], [8.892, 6.431, 17.519], [5.872, 2.78, 23.301], [10.359, 4.067, 17.506], [2.359, 7.678, 18.293], [1.93, 8.035, 22.942], [1.924, 1.034, 22.936], [7.772, 4.621, 17.73], [4.513, 9.781, 21.83], [8.319, 6.278, 23.363], [9.757, 2.785, 21.828], [4.858, 6.257, 19.693], [11.129, 9.793, 23.322], [4.508, 2.781, 21.824], [4.736, 2.867, 19.61], [2.56, 4.875, 18.448], [7.756, 7.831, 16.763], [8.558, 2.805, 17.966], [10.361, 6.189, 19.501], [7.17, 4.529, 22.93], [0.77, 0.938, 19.173], [9.766, 9.785, 21.842], [3.398, 8.033, 21.547], [6.302, 4.656, 19.219], [7.145, 1.265, 17.422], [10.04, 8.16, 17.762], [1.311, 7.089, 13.861], [5.046, 4.578, 17.583], [10.884, 2.657, 15.988], [6.937, 4.541, 11.413], [3.189, 10.392, 11.121], [0.418, 10.539, 12.971], [9.079, 9.074, 12.539], [1.999, 1.469, 12.094], [8.419, 3.56, 13.978], [1.879, 8.94, 12.08], [9.165, 4.642, 12.525], [3.828, 8.216, 13.605], [9.768, 6.335, 15.744], [8.687, 2.723, 15.806], [4.892, 4.48, 14.996], [2.02, 2.498, 19.024], [4.364, 0.953, 17.894], [8.64, 9.863, 17.467], [9.024, 8.19, 14.719], [0.687, 1.088, 15.044], [1.41, 5.606, 15.284], [4.916, 8.118, 17.751]]}, "notes_on_the_results": {"known_limit": "Where our DFT code holds a lanthanide's 4f shell in the core, it uses pslibrary's PAW files with an added f projector. That projector was set by agreement with VASP, so a repeat in VASP isn't wholly independent. "}, "run_times": ["melt and quench of 2 cells with the learned potential PET-MAD, 64 runs (166 atoms): 2,017 to 4,886 s each on 4 vCPUs (AMD EPYC, Intel Xeon).", "r²SCAN relaxation in our DFT code, 128 runs (166 atoms): 128 to 1,450 s each on 16 vCPUs (AMD EPYC, Intel Xeon).", "HSE06 single point in our DFT code, 4 runs (166 atoms): 413 to 630 s each on 16 vCPUs (AMD EPYC)."]}